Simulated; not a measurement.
{"formula": "BaPdAsO6", "space_group": "P312", "property": "electric field gradients and quadrupole couplings", "method": {"name": "r²SCAN", "program": "dft", "known_error": "In our tests on 74 crystals, none a known magnet or with a U, 83 quadrupole couplings lay typically 10% from the measured ones, but small ones can be far off, and in four salts with nearly degenerate d orbitals Fe's Mössbauer splittings were mostly 1.6 to 3 times too large."}, "notes": ["The gradients are for atoms at rest. Vzz is the tensor's principal value of largest size. A coupling is the size of eQVzz/h, for the isotope's tabulated quadrupole moment Q (Stone, IAEA, INDC(NDS)-0833, 2021).", "The gradients are those of the magnetic state, whose order, uneven filling of the orbitals or slight distortion can give a site a gradient or an asymmetry that the structure's symmetry forbids. Where it makes a site's atoms differ, the largest is given. An NQR line leaves out the hyperfine field of that order, which would split it.", "The remaining notes are on the crystal's structure and ground state.", "Without a U, r²SCAN can turn an insulating oxide or halide with moments into a metal.", "r²SCAN can give a metal moments that are too large, or that the real one lacks, and can choose the wrong order."], "caution": "Some of these results are doubtful; see the notes after them.", "values": {"sites": {"Ba": {"Vzz_1e21_V_per_m2": -18.5, "asymmetry": 0.0, "isotope": "137Ba", "quadrupole_coupling_size_MHz": 106, "highest_NQR_line_MHz": 52.9}, "Pd": {"Vzz_1e21_V_per_m2": null}, "As": {"Vzz_1e21_V_per_m2": 1.67, "asymmetry": 0.0, "Vzz_axis": "along c", "isotope": "75As", "quadrupole_coupling_size_MHz": 12.6, "highest_NQR_line_MHz": 6.28}, "O": {"Vzz_1e21_V_per_m2": -9.85, "asymmetry": 0.95, "isotope": "17O", "quadrupole_coupling_size_MHz": 6.1, "highest_NQR_line_MHz": 1.63}}}, "structure": {"cell": {"a": 5.057, "c": 5.841}, "sites": [["Ba", "1a", 0, 0, 0], ["Pd", "1d", "1/3", "2/3", 0.5], ["As", "1f", "2/3", "1/3", 0.5], ["O", "6l", 0.3905, 0.0204, 0.6817]], "relaxed_in": "r²SCAN", "starting_structure": "a calculated one from the Alexandria database"}, "ground_state": {"method": "r²SCAN", "program": "dft", "energy_above_hull_meV_per_atom": 111, "magnetic_order": "ferromagnetic", "kind_of_order_is_decided_in_this_method": false}, "notes_on_the_results": {"notes": ["In 10²¹ V/m², Vzz comes out as −4.73 (asymmetry 0.00) at Pd. That isn't given as a value, since it's what is left of large parts that cancel, on which our codes have disagreed.", "By Löwdin's projections, As's p orbital along the axis of Vzz holds 0.65 electrons, and the two across it 0.67 each on average. These counts move charge from anions to cations, so they compare only between sites with like neighbours, and to about 0.03 electron. In our tests an imbalance of under 0.2 electron followed the gradient poorly.", "At Ba and O, a coarser mesh of k-points may change the gradient by up to a quarter, or by 0.04 × 10²¹ V/m² where it is small.", "Where the asymmetry is near 1, Vzz's sign and axis say little.", "The remaining notes are on the crystal's structure and ground state.", "The magnetic order is undecided, since the lowest states are too close to rank with confidence.", "The Pd ions lie on a symmetry axis and, by a rough count from the net moment, may have their d level partly filled. Uniform strains that split it led to no clearly lower state, but no run started from a Jahn–Teller distortion that alternates from ion to ion. So r²SCAN could have missed a gap that needs such a distortion, or an order of the orbitals or charges."]}, "run_times": {"this_property": ["r²SCAN single point with electric field gradients, 2 runs (9 atoms, spin-polarised): 43 s (1,859 k-points) and 69 s (3,584 k-points) on 16 vCPUs (AMD EPYC).", "r²SCAN single point (9 atoms, 10×10×10 k-mesh, spin-polarised): 34 s on 16 vCPUs (AMD EPYC).", "Together these used 39 vCPU-minutes."]}}